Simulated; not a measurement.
{"material": "amorphous Hf₄₁Al₂₄Zr₂₄Si₁₁ oxide", "family": "amorphous high-κ oxides", "design": {"base": "Hf", "second": "Al", "second_percent": 24, "third": "Si", "third_percent": 11, "fourth": "Zr", "fourth_percent": 24, "nitrogen": 0}, "nominal_atomic_percent": {"Al": 8.33, "Hf": 14.24, "O": 65.28, "Si": 3.82, "Zr": 8.33}, "method": "One cell of this glass, which learned potentials quenched from the melt and DFT then relaxed. One cell's values scatter about the glass's. Springs kept the hot anions from pairing. So fast a quench leaves more disorder than a real glass has, and the composition may really crystallise or unmix. VASP then calculated the cells in r²SCAN+rVV10 at one k-point, without spin. A cell counts as relaxed if no force is over 0.15 eV/Å. A learned potential proposes how the ions follow a strain or a field, and directions in which it slides are pinned. That can leave one cell's modulus a fifth too high. The moduli are Voigt's averages, an upper bound. Neighbours are counted within 1.32 times the cation's usual distance to its three nearest anions, and their means are over the cations. The mean bond length averages each kind of bond's median. The formation energy is from the elements' crystals and molecules, whose runs had their own cutoff and k-meshes, with no correction. The electrons' responses are plain r²SCAN's. The spectrum is of independent electrons on a finer mesh, with the empty bands raised by HSE06's shift. Tauc's line is fitted where α is 30,000 to 200,000 per cm, and no gap is given where it ends well below the cells' lowest transitions. The index is at 633 nm, from ε∞ in a finite field, with that spectrum's dispersion.", "check_against_measurements": {"summary": "Against measurements on dense films and bulk glasses of oxides and oxynitrides, this method's mean error, and its root-mean-square error in a change, were: density 1% low and 5% (45 cases); Young's modulus 18% low and 21% (29 cases); index 1% high and 3% (34 cases); dielectric constant κ 3% low and 37% (76 cases); Tauc gap 13% low and 23% (31 cases, and 1 with no value). Over amorphous materials of all sorts, they were 1% high and 2% for 50 bond lengths, and 1% high and 13% for 53 coordination numbers. No formation energy or thermal conductivity was compared.", "properties": {"density": {"bar": "met", "least_change_taken_as_resolved": "12%"}, "Young's modulus": {"bar": "missed, with an error in a change of 21% (23% among films), against a bar of 11% and 64% for predicting no change", "least_change_taken_as_resolved": "26%"}, "refractive index": {"bar": "missed, with an error in a change of 4.1% among films, against a bar of 3.5% and 19% for predicting no change", "least_change_taken_as_resolved": "7%"}, "dielectric constant κ": {"bar": "missed, with an error in a change of 37% (45% among films), against a bar of 15% and 90% for predicting no change", "least_change_taken_as_resolved": "57%"}, "Tauc gap": {"bar": "missed, with an error in a change of 23%, against a bar of 9% and 39% for predicting no change", "least_change_taken_as_resolved": "26%"}, "mean bond length": {"bar": "missed, with an error in a change of 2.7% among films, against a bar of 2% and 22% for predicting no change", "least_change_taken_as_resolved": "4%"}, "mean coordination number": {"bar": "missed, with an error in a change of 13% (15% among films), against a bar of 10% and 69% for predicting no change", "least_change_taken_as_resolved": "17%"}}}, "atoms_in_the_cell": {"Al": 8, "Hf": 14, "O": 64, "Si": 4, "Zr": 8}, "density_g_per_cm3": 6.205, "youngs_modulus_gpa": 138.843, "mean_coordination": 5.618, "mean_bond_length_angstrom": 2.008, "formation_energy_ev_per_atom": -3.516, "bulk_modulus_gpa": 130.483, "shear_modulus_gpa": 52.486, "failures": [], "structure_from_the_learned_potential": {"cubic_cell_side_angstrom": 10.72, "positions_angstrom": {"Al": [[8.905, 6.124, 9.263], [2.166, 0.443, 1.576], [6.04, 2.889, 7.582], [3.312, 6.104, 0.209], [4.099, 0.705, 9.646], [3.481, 5.282, 4.139], [7.541, 6.284, 4.389], [10.203, 8.314, 0.773]], "Hf": [[6.939, 2.047, 0.608], [1.71, 8.281, 6.098], [1.456, 2.26, 4.07], [6.676, 0.05, 8.091], [4.383, 3.118, 1.696], [3.236, 2.149, 6.921], [6.195, 3.112, 4.41], [9.87, 3.192, 9.477], [5.481, 8.504, 6.307], [3.81, 10.367, 4.194], [3.781, 5.592, 7.824], [10.479, 10.05, 3.991], [1.075, 4.574, 1.698], [2.031, 7.96, 2.706]], "O": [[7.512, 2.001, 7.784], [9.928, 3.222, 7.367], [3.813, 5.585, 5.826], [5.874, 4.528, 8.11], [9.298, 0.621, 2.737], [6.129, 3.892, 0.112], [3.755, 6.883, 3.29], [6.749, 6.693, 2.88], [8.161, 4.426, 9.48], [1.805, 6.516, 1.281], [10.618, 1.108, 5.16], [6.861, 8.682, 7.959], [2.741, 0.169, 10.655], [4.675, 4.143, 3.462], [5.066, 2.878, 6.122], [2.734, 3.884, 7.956], [0.529, 3.709, 0.013], [5.02, 9.936, 9.219], [0.107, 2.793, 2.51], [10.41, 1.262, 8.796], [2.654, 0.846, 8.309], [7.748, 1.765, 5.019], [1.787, 9.296, 4.318], [4.528, 7.514, 7.804], [2.091, 4.26, 3.52], [3.198, 4.461, 0.896], [3.234, 9.667, 2.315], [9.439, 7.328, 7.968], [1.175, 0.494, 3.07], [2.932, 1.925, 2.305], [6.963, 0.183, 1.775], [7.125, 6.526, 9.611], [10.527, 5.203, 8.724], [0.499, 0.781, 0.718], [2.916, 1.141, 5.166], [9.196, 6.91, 4.632], [8.954, 9.446, 0.58], [4.235, 7.574, 0.624], [9.016, 2.232, 0.577], [0.093, 8.605, 2.408], [10.557, 8.956, 5.81], [5.029, 1.667, 8.367], [8.612, 10.4, 7.263], [7.311, 0.322, 10.082], [7.269, 4.641, 4.816], [10.572, 4.84, 5.249], [1.218, 6.879, 4.362], [9.899, 6.864, 10.549], [5.273, 1.062, 3.916], [4.923, 1.632, 0.322], [2.487, 6.348, 9.388], [3.608, 9.05, 5.812], [6.509, 2.726, 2.384], [8.464, 9.623, 4.584], [6.46, 8.69, 0.624], [6.983, 7.381, 5.678], [1.58, 6.481, 7.086], [4.842, 5.786, 9.791], [1.629, 2.987, 5.974], [10.363, 5.574, 2.663], [0.775, 8.846, 10.401], [5.585, 9.191, 3.91], [5.938, 10.436, 6.242], [1.328, 9.02, 7.978]], "Si": [[6.422, 4.984, 9.638], [10.505, 6.046, 4.192], [7.481, 9.939, 0.569], [10.116, 1.554, 1.668]], "Zr": [[0.745, 4.535, 6.959], [8.685, 8.449, 6.466], [1.096, 10.668, 9.388], [5.489, 7.927, 9.604], [0.737, 7.258, 9.023], [9.237, 1.507, 6.577], [5.375, 7.879, 2.349], [7.146, 0.196, 3.842]]}}, "structure_relaxed_by_dft": {"cubic_cell_side_angstrom": 10.702, "positions_angstrom": {"Al": [[8.886, 6.095, 9.251], [2.173, 0.441, 1.576], [6.031, 2.898, 7.565], [3.293, 6.103, 0.21], [4.085, 0.704, 9.626], [3.477, 5.276, 4.132], [7.534, 6.278, 4.377], [10.182, 8.283, 0.79]], "Hf": [[6.935, 2.056, 0.587], [1.709, 8.262, 6.097], [1.458, 2.256, 4.066], [6.654, 0.059, 8.066], [4.394, 3.117, 1.688], [3.243, 2.151, 6.913], [6.197, 3.115, 4.398], [9.858, 3.177, 9.462], [5.463, 8.484, 6.292], [3.803, 10.357, 4.191], [3.774, 5.584, 7.822], [10.471, 10.028, 3.996], [1.089, 4.553, 1.688], [2.021, 7.946, 2.701]], "O": [[7.5, 2.007, 7.769], [9.936, 3.196, 7.357], [3.798, 5.597, 5.817], [5.841, 4.531, 8.101], [9.289, 0.615, 2.737], [6.089, 3.9, 0.134], [3.744, 6.869, 3.278], [6.737, 6.681, 2.868], [8.125, 4.396, 9.471], [1.791, 6.509, 1.265], [10.614, 1.107, 5.152], [6.835, 8.671, 7.932], [2.746, 0.146, 10.644], [4.676, 4.137, 3.458], [5.061, 2.886, 6.103], [2.728, 3.879, 7.945], [0.556, 3.678, 10.702], [5.011, 9.929, 9.192], [0.111, 2.787, 2.504], [10.381, 1.25, 8.8], [2.649, 0.857, 8.309], [7.744, 1.763, 5.004], [1.785, 9.284, 4.312], [4.504, 7.507, 7.795], [2.091, 4.261, 3.518], [3.2, 4.469, 0.913], [3.233, 9.646, 2.311], [9.417, 7.315, 7.962], [1.187, 0.486, 3.069], [2.928, 1.931, 2.298], [6.954, 0.201, 1.756], [7.111, 6.513, 9.589], [10.492, 5.185, 8.717], [0.509, 0.771, 0.721], [2.92, 1.143, 5.169], [9.186, 6.903, 4.614], [8.949, 9.431, 0.583], [4.214, 7.574, 0.621], [9.009, 2.225, 0.573], [0.08, 8.582, 2.422], [10.542, 8.94, 5.807], [5.025, 1.669, 8.346], [8.589, 10.38, 7.247], [7.311, 0.324, 10.049], [7.277, 4.64, 4.827], [10.55, 4.82, 5.228], [1.215, 6.874, 4.354], [9.872, 6.84, 10.541], [5.273, 1.07, 3.907], [4.916, 1.63, 0.307], [2.472, 6.321, 9.372], [3.597, 9.026, 5.792], [6.515, 2.711, 2.378], [8.443, 9.602, 4.578], [6.452, 8.684, 0.617], [6.97, 7.356, 5.668], [1.562, 6.469, 7.079], [4.823, 5.791, 9.784], [1.648, 2.994, 5.955], [10.353, 5.566, 2.64], [0.778, 8.816, 10.407], [5.573, 9.177, 3.911], [5.887, 10.431, 6.226], [1.332, 9.005, 7.974]], "Si": [[6.394, 4.981, 9.634], [10.492, 6.031, 4.173], [7.477, 9.932, 0.559], [10.103, 1.546, 1.662]], "Zr": [[0.747, 4.524, 6.941], [8.666, 8.43, 6.457], [1.091, 10.643, 9.384], [5.475, 7.921, 9.585], [0.723, 7.242, 9.019], [9.218, 1.498, 6.558], [5.36, 7.875, 2.341], [7.145, 0.2, 3.822]]}}, "run_times": ["melt and quench on the learned potential PET-MAD-S 1.6 (with VASP's single points, to correct its pressure), 6 runs (98 atoms): 6,102 to 6,523 s each on 4 vCPUs (AMD EPYC).", "r²SCAN+rVV10 relaxation in VASP, 6 runs (98 atoms): 228 to 1,236 s each on 16 vCPUs (AMD EPYC, Intel Xeon).", "r²SCAN response to a field in VASP, 4 runs (98 atoms): 1,321 to 3,057 s each on 16 vCPUs (AMD EPYC).", "r²SCAN+rVV10 force constants in VASP, 4 runs (98 atoms): 581 to 715 s each on 16 vCPUs (AMD EPYC).", "r²SCAN+rVV10 elastic constants in VASP, 5 runs (98 atoms): 765 to 1,216 s each on 16 vCPUs (AMD EPYC).", "HSE06 levels in VASP, 4 runs (98 atoms): 212 to 237 s each on 16 vCPUs (AMD EPYC, Intel Xeon).", "r²SCAN optical spectrum in VASP, 4 runs (98 atoms): 658 to 880 s each on 16 vCPUs (AMD EPYC).", "r²SCAN+rVV10 elastic constants in VASP, with no result: 1,019 s on 16 vCPUs (AMD EPYC)."]}